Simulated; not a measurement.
{"formula": "In2Te5", "space_group": "C2/m", "property": "lattice thermal conductivity", "of": {"temperature_K": 600}, "method": {"name": "the phonons' Boltzmann equation by relaxation times, with three-phonon and isotope scattering, and wave-like tunnelling between branches, on forces from r²SCAN+rVV10", "program": "The DFT code and phono3py 4.13, with our own scripts for the force constants", "known_error": "In our tests near 300 K, some in PBEsol, crystals that were too anharmonic for this method or had imaginary modes came out at 0.3 to 4 times the measured value."}, "notes": ["An element's sites are numbered in the order in which the structure lists them.", "Wavevectors q are in the reciprocal axes of the conventional cell.", "The values leave out spin–orbit coupling.", "The remaining notes are on the crystal's structure and ground state.", "Without spin–orbit coupling, a narrow gap in r²SCAN+rVV10 of a compound of Sb, Te, Hg or Tl can be too wide as well as too narrow."], "caution": "Some of these results are doubtful; see the notes after them.", "structure": {"cell": {"a": 13.619, "b": 4.325, "c": 9.984, "beta": 124.38}, "sites": [["In", "4i", 0.3837, 0, 0.6017], ["Te", "2a", 0, 0, 0], ["Te", "4i", 0.1795, 0, 0.6185], ["Te", "4i", 0.3996, 0, 0.1051]], "relaxed_in": "r²SCAN+rVV10", "starting_structure": "a calculated one from the Alexandria database"}, "values": {"conductivity_W_per_m_K": null}, "ground_state": {"method": "r²SCAN+rVV10", "program": "dft", "energy_above_hull_meV_per_atom": 0, "magnetic_order": "none"}, "notes_on_the_results": {"notes": ["The conductivity isn't settled, since the fitted force constants give imaginary phonons, among them one of 7i cm⁻¹ at q = (1, 0, 1/2) (in the Brillouin zone of C2/m), moving the atoms mostly along b, with 68% of its kinetic energy on Te (35% on Te1 and 32% on Te2) and 32% on In, which may be the fit's error or a real instability.", "With the imaginary modes simply left out, phono3py gives 0.90 W/(m K) at 600 K, as a mean over directions, with principal values from 0.35 to 1.8. That is by relaxation times and tunnelling, and without four-phonon scattering. It may be far off, and counts as no value. In our test in DFT, five real crystals with modes of up to 110i cm⁻¹ came out at 0.3 to 1.9 times their measured conductivities.", "Its harmonic spectrum, by frozen waves, leaves it unsettled whether any mode is imaginary. The lowest came out at 3i cm⁻¹ at q = (1, 0, 1/2)."]}, "run_times": {"this_property": ["Drawing of randomly displaced supercells: 1 s on 4 vCPUs (Intel Xeon).", "r²SCAN+rVV10 single point, 126 runs: from 7 s (28 atoms, 2×2×2 k-mesh) to 40 s (21 atoms, 3×3×3 k-mesh) on 16 vCPUs, summing to 28 min.", "r²SCAN+rVV10 single point, 84 runs: from 17 s (21 atoms, 2×2×2 k-mesh) to 37 s (35 atoms, 4 k-points) on 4 vCPUs (AMD EPYC), summing to 33 min.", "r²SCAN DFPT permittivity and Born charges with their ground state (7 atoms, 108 k-points, 375-point k-mesh for the density and further k-points of its own for the field's response): 1.8 min on 16 vCPUs (AMD EPYC).", "phono3py, harmonic phonons, after a fit of force constants to given forces (7 atoms, 1,710 q-points): 41 s on 16 vCPUs (AMD EPYC).", "phono3py, phonon Boltzmann transport by relaxation times with three-phonon scattering, after a fit of force constants to given forces (7 atoms, 1,710 q-points): 6.2 min on 16 vCPUs (AMD EPYC).", "Together these used 12 vCPU-hours."]}}